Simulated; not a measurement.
{"formula": "V14Al", "space_group": "P4_2/mnm", "property": "magnetic ground state among collinear orders", "method": {"name": "r²SCAN", "program": "dft", "known_error": "On metals of V to Ni other than oxides and halides in our tests, it told rightly whether a magnet has a net moment or is an antiferromagnet in 82 of 96, made strong magnets' net moments 14% too large on average, and gave moments to 13 of 22 that have no magnetic order. Its competing phases and elements may have used any of our builds. Put on one zero, their energies agreed within 0.13 meV per atom in nine of ten, but about one magnetic run in fifty ended in another state."}, "notes": ["The moments are spins alone, and a site's is that within a sphere whose radius is about 0.4 of its atom's shortest bond.", "A label such as V1 counts that element's sites, in the structure's order.", "Plain r²SCAN's moments in the antiferromagnetic metals that we tested were about right where the measured ones are large, but 1 to 2 μB too high where those are about 2 μB or less. Plain r²SCAN also gives moments, small or large, to many metals that have no magnetic order."], "caution": "Some of these results are doubtful; see the notes after them.", "values": {"magnetic_order": "antiferromagnetic", "kind_of_order_is_decided_in_this_method": true, "net_moment_μB_per_formula_unit": 0.0, "site_moments_μB": {"V1": [0.76, -0.76], "V2": [0.42, -0.42], "V3": [0.76, -0.76]}, "list_of_orders": [{"order": "the ground state's order (spins opposed in all of the V1–V3 pairs at 2.55 Å and all of the V3–V3 pairs at 2.91 Å)", "energy_meV_per_magnetic_atom": -5.2}, {"order": "spins opposed in all of the V3–V3 pairs at 2.91 Å (0.5 μB on only 2/5 of the V)", "energy_meV_per_magnetic_atom": -0.9}, {"order": "no moments", "energy_meV_per_magnetic_atom": 0}]}, "structure": {"cell": {"a": 9.387, "c": 4.669}, "sites": [["V", "4f", 0.3901, 0.3901, 0], ["V", "8i", 0.0698, 0.7379, 0], ["V", "8i", 0.1284, 0.4645, 0], ["V", "8j", 0.1838, 0.1838, 0.2505], ["Al", "2a", 0, 0, 0]], "relaxed_in": "r²SCAN", "starting_structure": "a calculated one from the Open Quantum Materials Database"}, "ground_state": {"method": "r²SCAN", "program": "dft", "energy_above_hull_meV_per_atom": 70}, "notes_on_the_results": {"notes": ["By their coarse meshes of k-points, the list's energies can be several meV off.", "Spins are parallel out to 2.50 Å, and opposed in all of the V1–V3 pairs at 2.55 Å and in none of the V2–V3 pairs at 2.57 Å. DFT often gives a metal weak moments that the real one lacks, so this one's may not be real.", "This is the lowest state found from 16 collinear starts. The list's distances and energies, per magnetic atom, are from rougher runs with fewer k-points, on the structure relaxed from parallel spins. With the two compared states relaxed and with the full k-points, this state lies 5.9 meV per magnetic atom below the state without moments. The atoms that count as magnetic here are 5/7 of the V."]}}